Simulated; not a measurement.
{"formula": "Cs2SrPu3O12", "space_group": "R-3m", "property": "refractive index and optical absorption", "method": {"name": "r²SCAN by independent particles, moved to HSE06's gap, without excitons, local fields, phonons or spin–orbit coupling", "program": "dft", "known_error": "We have no test on magnets, and in our tests on 54 other crystals with direct gaps over 1.2 eV, it missed the refractive index measured below the gap by 3% on average."}, "notes": ["Spin–orbit coupling, which is left out, splits a partly filled f shell, and may change the gap and this spectrum markedly.", "The onsets share the error of HSE06's gap. We have no test on such magnets, and in our tests on four magnetic dioxides of actinides HSE06 missed the measured gap by 0.3 eV on average.", "The remaining notes are on the crystal's structure and ground state.", "A partly filled 5f shell has several states in r²SCAN, and a calculation can end in one that is up to 0.1 eV per atom above the lowest, with another gap and another ranking of the magnetic orders.", "r²SCAN puts the filled 5f levels of plutonium too high and the empty ones too low, so the real gap may be much wider than r²SCAN's, as it was by 1.5 to 2 eV in our tests of three dioxides.", "With spin–orbit coupling a gap in r²SCAN is usually too narrow, so it needn't be nearer the real one than the gap without.", "r²SCAN can choose the wrong magnetic order, or give one to a crystal that really has none."], "caution": "Some of these results are doubtful; see the notes after them.", "structure": {"cell": {"a": 8.096, "c": 17.434}, "sites": [["Cs", "6c", 0, 0, 0.3906], ["Sr", "3a", 0, 0, 0], ["Pu", "9d", 0.5, 0, 0.5], ["O", "18h", 0.1248, 0.8752, 0.159], ["O", "18h", 0.1692, 0.8308, 0.9386]], "relaxed_in": "r²SCAN", "starting_structure": "a calculated one from the Alexandria database"}, "values": {"refractive_index_at_long_wavelengths": 2.1, "electronic_permittivity": 4.42, "refractive_index_at_589_nm": 2.24, "refractive_index_at_589_nm_by_polarisation": {"across c": 2.31, "along c": 2.09}, "birefringence_at_long_wavelengths": 0.115, "birefringence_at_589_nm": 0.256, "abbe_number": null, "onset_of_direct_absorption_at_1_per_μm_eV": 2.73, "onset_above_band_gap_eV": 0.0, "onset_of_direct_absorption_at_10_per_μm_eV": 2.74, "direct_absorption_at_589_nm_per_μm": 0, "efficiency_of_an_ideal_solar_cell_0.5_μm_thick_by_direct_absorption_percent": 8.0}, "ground_state": {"method": "r²SCAN", "program": "dft", "energy_above_hull_meV_per_atom": 38, "magnetic_order": "antiferromagnetic"}, "notes_on_the_results": {"notes": ["Every transition is moved up by 1.60 eV, which makes the least direct gap 2.73 eV, as in HSE06. That is also its band gap.", "The transition across r²SCAN's least direct gap is forbidden or nearly so: its Kane energy 2|p|²/m is under 0.01 eV. No transition at that point up to 3.0 eV higher has a mean Kane energy of 1 eV. But absorption is strong just above that gap, so the transition across the least direct gap doesn't describe the edge.", "Some polarisation reaches 1 per μm at 2.73 eV, and at 3.67 eV all of them do, a spread of 0.94 eV. By axis, it is first reached at 2.73 eV across c and 3.67 eV along c.", "Up to 10 eV, the mean ε₂, smoothed by 0.1 eV, has peaks of 1.7 at 2.8 eV, 4.2 at 3.8 eV, 3.5 at 6.6 eV and 3.3 at 9.7 eV.", "The mean index rises by 0.1964 from 656 to 486 nm, for an Abbe number of 6.3, which doesn't count, since the crystal absorbs at or near those wavelengths.", "Sunlight (AM1.5G) offers 3.7 mA/cm² above the band gap of 2.73 eV, of which a film 500 nm thick on a mirror, with no reflection at its front, absorbs 3.6. With only the radiative loss of a perfect absorber with that gap, a film's efficiency would be 8.0%. That is as uncertain as the absorption near the edge.", "The shift exceeds the gap that it corrects, so the strength of the absorption near the edge is uncertain. Where that absorption is strong, the index is uncertain too, even at long wavelengths. In a magnet one shift for all transitions is crude, and those within an ion's own shell, which colour many such crystals, are missing. Its magnetic order, with its orbitals, has less symmetry than the given structure, and so adds to any difference between polarisations. Domains, or warmth, would average that part out. With Pu, spin–orbit coupling could lower the edge by anything from almost nothing to about 1.2 eV, and no value from this spectrum is corrected for that. If p, d or f levels of Pu form a band edge, spin–orbit coupling mixes them, which can brighten a weak or forbidden transition, though not one that parity forbids, and can shrink the spread between polarisations. r²SCAN misplaces the f levels of Pu, so the transitions from or to them are unreliable.", "The order of its spins splits polarisations that the given structure makes alike, so the spread of the onsets is unsure, and the birefringence may owe something to that order.", "The remaining notes are on the crystal's structure and ground state.", "The ground state's moments on plutonium are the spins alone, without the orbital moments that spin–orbit coupling brings. The real moments on plutonium, and their order, may be quite different, or they may vanish.", "In its magnetic order, a distortion strains the crystal by up to 1.5% and shifts atoms by up to 0.08 Å, which is averaged out in the structure that is given.", "The ground state's band edges weren't searched for again with spin–orbit coupling, so its gap with that may be too wide."]}, "run_times": {"this_property": ["HSE06 single point with band energies, 2 runs (36 atoms, 12 k-points, bands at 8 k-points, spin-polarised): 13 to 25 min each on 32 vCPUs (Intel Xeon).", "PBEsol+U single point, 2 runs (36 atoms, 4 k-points, spin-polarised): 65 s to 2.1 min each on 4 vCPUs (Intel Xeon).", "PBEsol+U search for the lowest filling of the orbitals (36 atoms, 4 k-points, spin-polarised, light settings): 5.3 min on 4 vCPUs (Intel Xeon).", "r²SCAN single point with independent-particle optics, 2 runs (36 atoms, 60 k-points, spin-polarised): 8.1 min (1 k-point for the optics, 131 empty bands) and 1.7 h (212 empty bands, k·p interpolation between the k-points) on 16 vCPUs (Intel Xeon).", "Together these used 51 vCPU-hours."]}}